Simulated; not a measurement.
{"formula": "Ta2FeSi2", "space_group": "C2/m", "property": "electric field gradients and quadrupole couplings", "method": {"name": "r²SCAN", "program": "dft", "known_error": "In our tests on 74 crystals, none a known magnet or with a U, 83 quadrupole couplings lay typically 10% from the measured ones, but small ones can be far off, and in four salts with nearly degenerate d orbitals Fe's Mössbauer splittings were mostly 1.6 to 3 times too large."}, "notes": ["The gradients are for atoms at rest. Vzz is the tensor's principal value of largest size. A coupling is the size of eQVzz/h, for the isotope's tabulated quadrupole moment Q (Stone, IAEA, INDC(NDS)-0833, 2021). A site's number counts its element's sites in the structure's order.", "Spin–orbit coupling is left out, which can move the gradients at and beside Ta. In our tests it moved some heavy elements' by next to nothing, and Bi's in Bi₂Se₃ by over half.", "The gradients are those of the magnetic state, whose order, uneven filling of the orbitals or slight distortion can give a site a gradient or an asymmetry that the structure's symmetry forbids. Where it makes a site's atoms differ, the largest is given. An NQR line leaves out the hyperfine field of that order, which would split it.", "The remaining notes are on the crystal's structure and ground state.", "r²SCAN puts the magnetic metals Cr, Fe and Co too low in energy beside many of their compounds, so one that has been made can seem unstable, most of all where that element is among its competing phases."], "caution": "Some of these results are doubtful; see the notes after them.", "values": {"sites": {"Ta1": {"Vzz_1e21_V_per_m2": 9.1, "asymmetry": 0.86, "Vzz_axis": "along b", "isotope": "181Ta", "quadrupole_coupling_size_MHz": 698, "highest_NQR_line_MHz": 138}, "Ta2": {"Vzz_1e21_V_per_m2": -11.6, "asymmetry": 0.6, "Vzz_axis": "at 21° to its shortest bond (to Si)", "isotope": "181Ta", "quadrupole_coupling_size_MHz": 892, "highest_NQR_line_MHz": 184}, "Fe": {"Vzz_1e21_V_per_m2": 3.92, "asymmetry": 0.22}, "Si1": {"Vzz_1e21_V_per_m2": 2.42, "asymmetry": 0.74}, "Si2": {"Vzz_1e21_V_per_m2": 2.18, "asymmetry": 0.47}}}, "structure": {"cell": {"a": 9.536, "b": 3.73, "c": 9.004, "beta": 118.88}, "sites": [["Ta", "4i", 0.0084, 0, 0.1768], ["Ta", "4i", 0.1899, 0, 0.6003], ["Fe", "4i", 0.2788, 0, 0.1259], ["Si", "4i", 0.3565, 0, 0.9273], ["Si", "4i", 0.4848, 0, 0.6225]], "relaxed_in": "r²SCAN", "starting_structure": "a calculated one from the Alexandria database"}, "ground_state": {"method": "r²SCAN", "program": "dft", "energy_above_hull_meV_per_atom": 56, "magnetic_order": "antiferromagnetic"}, "notes_on_the_results": {"notes": ["By Löwdin's projections, Ta1's d orbitals hold 4.18 electrons, and dxy + dx²−y² − (dxz + dyz)/2 − dz² is 0.00, with z along the axis of Vzz; Ta2's d orbitals hold 4.22 electrons, and dxy + dx²−y² − (dxz + dyz)/2 − dz² is −0.12, with z along the axis of Vzz. These counts move charge from anions to cations, so they compare only between sites with like neighbours, and to about 0.03 electron. A positive imbalance makes Vzz more positive, but uneven p orbitals, which aren't counted, often outweigh it.", "At Fe, Si1 and Si2, a coarser mesh of k-points may change the gradient by up to a quarter, or by 0.04 × 10²¹ V/m² where it is small.", "Where the asymmetry is near 1, Vzz's sign and axis say little.", "The remaining notes are on the crystal's structure and ground state.", "DFT often gives a metal weak moments that the real one lacks, so this one's may not be real."]}, "run_times": {"this_property": ["r²SCAN single point with electric field gradients, 2 runs (20 atoms, spin-polarised): 73 s (320 k-points) and 2.3 min (660 k-points) on 16 vCPUs (AMD EPYC).", "r²SCAN single point (20 atoms, 320 k-points, spin-polarised): 95 s on 16 vCPUs (AMD EPYC).", "Together these used 81 vCPU-minutes."]}}